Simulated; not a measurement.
{"series": "Os adatoms on bare faces of compounds and semiconductors", "what_changes": "the substrate", "about": "These values are gathered from the members' own records, and the series may have further members that aren't given here. A pair of members is compared in the methods that have both. The methods disagree on it if two put it in opposite orders, each by more than any stated margin, and it's otherwise too close to tell if one is within that margin. Signs are counted likewise. A percentage is null where the mean size is within the margin. Agreement between methods doesn't show that they're right.", "quantities": [{"quantity": "barrier for hopping, in the easiest direction, in eV", "methods_and_checks": ["Plane-wave PAW in the DFT code. Sites and paths were searched on a learned potential that was corrected to each member's first method, and were converged in every semilocal one, while any hybrid's values are single points. A barrier for hopping is the highest saddle on the lowest route that was found from the adatom's lowest site to a copy of it, less that site's energy. On flat faces, mostly of metals, r²SCAN+rVV10's barriers have a median error of 26% against 87 measurements, which misses our mark of 20%. Only 9 of them weren't on metals."], "members": [{"member": "bare AlN(10-10)", "note": "Its own record lists a doubt.", "r²SCAN+rVV10": 0.26, "PBEsol": 0.497, "HSE06": 0.375}, {"member": "bare CoSi₂(111), ending in a Si–Co–Si trilayer", "r²SCAN+rVV10": 2.909, "rev-vdW-DF2": 2.819, "RPBE": 2.686}, {"member": "bare MgO(100)", "note": "Its own record lists a doubt.", "r²SCAN+rVV10": 0.571, "rev-vdW-DF2": 0.524, "PBEsol": 0.645, "HSE06": 0.565}, {"member": "bare NiAl(110)", "r²SCAN+rVV10": 0.852, "rev-vdW-DF2": 0.786, "RPBE": 0.701}, {"member": "bare NiSi(010), in the setting Pnma, whose b is the shortest axis", "note": "Its own record lists a doubt.", "r²SCAN+rVV10": 1.625, "rev-vdW-DF2": 1.39, "RPBE": 1.487}, {"member": "bare RuAl(110)", "note": "Its own record lists a doubt.", "rev-vdW-DF2": 1.096, "r²SCAN+rVV10": 1.065, "RPBE": 0.981}, {"member": "bare TaC(100)", "r²SCAN+rVV10": 0.367, "rev-vdW-DF2": 0.371, "RPBE": 0.409}, {"member": "bare TiC(100)", "r²SCAN+rVV10": 0.666, "rev-vdW-DF2": 0.575, "RPBE": 0.676}, {"member": "bare TiN(100)", "note": "Its own record lists a doubt.", "r²SCAN+rVV10": 0.651, "rev-vdW-DF2": 0.73, "RPBE": 0.752}, {"member": "bare TiN(111), ending in Ti", "note": "Its own record lists a doubt.", "rev-vdW-DF2": 0.322, "r²SCAN+rVV10": 0.37, "RPBE": 0.315}, {"member": "bare WC(0001), ending in W", "r²SCAN+rVV10": 0.749, "rev-vdW-DF2": 0.8, "RPBE": 0.766}, {"member": "bare ZrN(100)", "note": "Its own record lists a doubt.", "r²SCAN+rVV10": 1.299, "rev-vdW-DF2": 1.534, "RPBE": 1.309}, {"member": "bare tetragonal W₂N(001), of the β-Mo₂N type", "note": "Its own record lists a doubt, and the adatom is only metastable on the surface. A rearranged structure has an adsorption energy of -7.85 eV in rev-vdW-DF2.", "rev-vdW-DF2": 1.444, "r²SCAN+rVV10": 1.429, "RPBE": 1.408}, {"member": "bare α-Al₂O₃(0001)", "note": "Its own record lists a doubt.", "r²SCAN+rVV10": 0.44, "rev-vdW-DF2": 0.431, "PBEsol": 0.509, "HSE06": 0.368}, {"member": "bare β-Si₃N₄(0001)", "r²SCAN+rVV10": 2.941, "rev-vdW-DF2": 2.916, "PBEsol": 3.244, "HSE06": 2.866}, {"member": "bare θ-TaN(0001), ending in Ta", "note": "Its own record lists a doubt.", "rev-vdW-DF2": 0.512, "r²SCAN+rVV10": 0.469, "RPBE": 0.488}], "agreement": {"margin": 0.02, "all methods": {"on_each_member's_sign": {"agree": 16, "disagree": 0}, "on_each_pair's_order": {"agree": 98, "disagree": 5, "too_close_to_tell": 5}}, "rev-vdW-DF2 against r²SCAN+rVV10": {"on_each_member's_sign": {"agree": 15, "disagree": 0}, "on_each_pair's_order": {"agree": 98, "disagree": 3, "too_close_to_tell": 4}, "mean_difference": -0.0102, "mean_absolute_difference_as_percent_of_the_mean_size": 6.5, "mean_absolute_difference_in_changes_between_members_as_percent_of_their_mean_size": 12.6}, "RPBE against r²SCAN+rVV10": {"on_each_member's_sign": {"agree": 12, "disagree": 0}, "on_each_pair's_order": {"agree": 61, "disagree": 2, "too_close_to_tell": 3}, "mean_difference": -0.0394, "mean_absolute_difference_as_percent_of_the_mean_size": 7.0, "mean_absolute_difference_in_changes_between_members_as_percent_of_their_mean_size": 14.1}, "PBEsol against r²SCAN+rVV10": {"on_each_member's_sign": {"agree": 4, "disagree": 0}, "on_each_pair's_order": {"agree": 5, "disagree": 0, "too_close_to_tell": 1}, "mean_difference": 0.171, "mean_absolute_difference_as_percent_of_the_mean_size": 16.2, "mean_absolute_difference_in_changes_between_members_as_percent_of_their_mean_size": 10.6}, "HSE06 against r²SCAN+rVV10": {"on_each_member's_sign": {"agree": 4, "disagree": 0}, "on_each_pair's_order": {"agree": 5, "disagree": 0, "too_close_to_tell": 1}, "mean_difference": -0.0095, "mean_absolute_difference_as_percent_of_the_mean_size": 6.4, "mean_absolute_difference_in_changes_between_members_as_percent_of_their_mean_size": 7.8}}}, {"quantity": "barrier for hopping, in any other direction, in eV", "methods_and_checks": ["Plane-wave PAW in the DFT code. Sites and paths were searched on a learned potential that was corrected to each member's first method, and were converged in every semilocal one, while any hybrid's values are single points. A barrier for hopping is the highest saddle on the lowest route that was found from the adatom's lowest site to a copy of it, less that site's energy. On flat faces, mostly of metals, r²SCAN+rVV10's barriers have a median error of 26% against 87 measurements, which misses our mark of 20%. Only 9 of them weren't on metals."], "members": [{"member": "bare AlN(10-10)", "note": "Its own record lists a doubt.", "r²SCAN+rVV10": 1.294, "PBEsol": 2.012, "HSE06": 1.389}, {"member": "bare NiSi(010), in the setting Pnma, whose b is the shortest axis", "note": "Its own record lists a doubt.", "r²SCAN+rVV10": 2.464, "rev-vdW-DF2": 2.363, "RPBE": 2.308}]}, {"quantity": "adsorption energy, in eV", "methods_and_checks": ["Plane-wave PAW in the DFT code. Sites and paths were searched on a learned potential that was corrected to each member's first method, and were converged in every semilocal one, while any hybrid's values are single points. An adsorption energy is from the clean slab and the free atom, and is negative where the atom binds. Against 26 measured adsorption energies of metal atoms, nearly all on metals, r²SCAN+rVV10's median error is 26% (0.53 eV; always guessing the measured median gives 15%), and it binds too strongly in 21. That misses our mark of 10%."], "members": [{"member": "bare AlN(10-10)", "note": "Its own record lists a doubt.", "r²SCAN+rVV10": -3.486, "PBEsol": -4.33, "HSE06+D3(BJ)": -3.452}, {"member": "bare CoSi₂(111), ending in a Si–Co–Si trilayer", "r²SCAN+rVV10": -8.195, "rev-vdW-DF2": -8.125, "RPBE": -7.171}, {"member": "bare GaAs(110)", "note": "Its own record lists a doubt, and the adatom is only metastable on the surface. A rearranged structure has an adsorption energy of -5.53 eV in r²SCAN+rVV10.", "r²SCAN+rVV10": -3.496, "rev-vdW-DF2": -4.044, "PBEsol": -4.501, "HSE06+D3(BJ)": -3.159}, {"member": "bare GaN(10-10)", "note": "Its own record lists a doubt, and the adatom is only metastable on the surface. A rearranged structure has an adsorption energy of -4.08 eV in r²SCAN+rVV10.", "r²SCAN+rVV10": -3.329, "rev-vdW-DF2": -4.003, "PBEsol": -4.441, "HSE06+D3(BJ)": -3.121}, {"member": "bare Ge(100), with buckled dimers (p(2×2))", "note": "Its own record lists a doubt, and the adatom is only metastable on the surface. A rearranged structure has an adsorption energy of -7.43 eV in r²SCAN+rVV10.", "r²SCAN+rVV10": -6.176, "rev-vdW-DF2": -6.578, "HSE06+D3(BJ)": -5.678}, {"member": "bare InAs(110)", "note": "Its own record lists a doubt, and the adatom is only metastable on the surface. A rearranged structure has an adsorption energy of -5.04 eV in r²SCAN+rVV10.", "r²SCAN+rVV10": -3.414, "rev-vdW-DF2": -4.052, "PBEsol": -4.467, "HSE06+D3(BJ)": -3.014}, {"member": "bare InP(110)", "note": "Its own record lists a doubt, and the adatom is only metastable on the surface. A rearranged structure has an adsorption energy of -5.18 eV in r²SCAN+rVV10.", "r²SCAN+rVV10": -3.944, "rev-vdW-DF2": -4.522, "PBEsol": -4.976, "HSE06+D3(BJ)": -3.532}, {"member": "bare MgO(100)", "note": "Its own record lists a doubt.", "r²SCAN+rVV10": -1.901, "rev-vdW-DF2": -1.595, "PBEsol": -2.005, "HSE06+D3(BJ)": -1.841}, {"member": "bare NiAl(110)", "r²SCAN+rVV10": -5.317, "rev-vdW-DF2": -5.47, "RPBE": -4.518}, {"member": "bare NiSi(010), in the setting Pnma, whose b is the shortest axis", "note": "Its own record lists a doubt.", "r²SCAN+rVV10": -8.154, "rev-vdW-DF2": -8.212, "RPBE": -7.258}, {"member": "bare RuAl(110)", "note": "Its own record lists a doubt.", "rev-vdW-DF2": -6.486, "r²SCAN+rVV10": -6.151, "RPBE": -5.428}, {"member": "bare Si(100), with buckled dimers (p(2×2))", "note": "Its own record lists a doubt, and the adatom is only metastable on the surface. A rearranged structure has an adsorption energy of -8.82 eV in r²SCAN+rVV10.", "r²SCAN+rVV10": -6.598, "PBEsol": -7.758, "HSE06+D3(BJ)": -5.973}, {"member": "bare TaC(100)", "r²SCAN+rVV10": -5.331, "rev-vdW-DF2": -5.75, "RPBE": -4.745}, {"member": "bare TiC(100)", "r²SCAN+rVV10": -5.147, "rev-vdW-DF2": -5.457, "RPBE": -4.47}, {"member": "bare TiN(100)", "note": "Its own record lists a doubt.", "r²SCAN+rVV10": -4.36, "rev-vdW-DF2": -4.737, "RPBE": -3.658}, {"member": "bare TiN(111), ending in Ti", "note": "Its own record lists a doubt.", "rev-vdW-DF2": -8.09, "r²SCAN+rVV10": -7.629, "RPBE": -7.063}, {"member": "bare WC(0001), ending in W", "r²SCAN+rVV10": -7.257, "rev-vdW-DF2": -7.667, "RPBE": -6.617}, {"member": "bare ZrN(100)", "note": "Its own record lists a doubt.", "r²SCAN+rVV10": -5.34, "rev-vdW-DF2": -5.598, "RPBE": -4.582}, {"member": "bare anatase TiO₂(101)", "note": "Its own record lists a doubt.", "r²SCAN+rVV10": -3.686, "rev-vdW-DF2": -4.105, "PBEsol": -5.03, "HSE06+D3(BJ)": -3.208}, {"member": "bare cubic TaN(100), distorted", "note": "Its own record lists a doubt, and the adatom is only metastable on the surface. A rearranged structure has an adsorption energy of -6.71 eV in rev-vdW-DF2.", "rev-vdW-DF2": -5.592}, {"member": "bare monoclinic ZrO₂(-111)", "note": "Its own record lists a doubt, and the adatom is only metastable on the surface. A rearranged structure has an adsorption energy of -4.30 eV in r²SCAN+rVV10.", "r²SCAN+rVV10": -3.006, "rev-vdW-DF2": -3.298, "PBEsol": -3.895, "HSE06+D3(BJ)": -2.701}, {"member": "bare tetragonal W₂N(001), of the β-Mo₂N type", "note": "Its own record lists a doubt, and the adatom is only metastable on the surface. A rearranged structure has an adsorption energy of -7.85 eV in rev-vdW-DF2.", "rev-vdW-DF2": -7.028, "r²SCAN+rVV10": -6.807, "RPBE": -5.983}, {"member": "bare wurtzite ZnO(10-10)", "note": "Its own record lists a doubt, and the adatom is only metastable on the surface. A rearranged structure has an adsorption energy of -3.74 eV in r²SCAN+rVV10.", "r²SCAN+rVV10": -2.713, "rev-vdW-DF2": -3.749, "PBEsol": -4.049, "HSE06+D3(BJ)": -2.368}, {"member": "bare α-Al₂O₃(0001)", "note": "Its own record lists a doubt.", "r²SCAN+rVV10": -2.155, "rev-vdW-DF2": -1.946, "PBEsol": -2.196, "HSE06+D3(BJ)": -1.879}, {"member": "bare α-quartz SiO₂(0001), closed by siloxane bridges", "note": "Its own record lists a doubt, and the adatom is only metastable on the surface. A rearranged structure has an adsorption energy of -1.09 eV in r²SCAN+rVV10.", "r²SCAN+rVV10": -0.602, "rev-vdW-DF2": -0.732, "PBEsol": -1.424, "HSE06+D3(BJ)": -0.439}, {"member": "bare β-Si₃N₄(0001)", "r²SCAN+rVV10": -6.032, "rev-vdW-DF2": -6.124, "PBEsol": -6.798, "HSE06+D3(BJ)": -5.921}, {"member": "bare θ-TaN(0001), ending in Ta", "note": "Its own record lists a doubt.", "rev-vdW-DF2": -8.538, "r²SCAN+rVV10": -8.321, "RPBE": -7.63}], "agreement": {"margin": 0.02, "all methods": {"on_each_member's_sign": {"agree": 26, "disagree": 0}, "on_each_pair's_order": {"agree": 288, "disagree": 9, "too_close_to_tell": 4}}, "rev-vdW-DF2 against r²SCAN+rVV10": {"on_each_member's_sign": {"agree": 24, "disagree": 0}, "on_each_pair's_order": {"agree": 270, "disagree": 2, "too_close_to_tell": 4}, "mean_difference": -0.31, "mean_absolute_difference_as_percent_of_the_mean_size": 7.3, "mean_absolute_difference_in_changes_between_members_as_percent_of_their_mean_size": 12.9}, "HSE06+D3(BJ) against r²SCAN+rVV10": {"on_each_member's_sign": {"agree": 14, "disagree": 0}, "on_each_pair's_order": {"agree": 87, "disagree": 3, "too_close_to_tell": 1}, "mean_difference": 0.304, "mean_absolute_difference_as_percent_of_the_mean_size": 8.4, "mean_absolute_difference_in_changes_between_members_as_percent_of_their_mean_size": 10.9}, "PBEsol against r²SCAN+rVV10": {"on_each_member's_sign": {"agree": 13, "disagree": 0}, "on_each_pair's_order": {"agree": 73, "disagree": 4, "too_close_to_tell": 1}, "mean_difference": -0.885, "mean_absolute_difference_as_percent_of_the_mean_size": 25.9, "mean_absolute_difference_in_changes_between_members_as_percent_of_their_mean_size": 25.0}, "RPBE against r²SCAN+rVV10": {"on_each_member's_sign": {"agree": 12, "disagree": 0}, "on_each_pair's_order": {"agree": 63, "disagree": 1, "too_close_to_tell": 2}, "mean_difference": 0.741, "mean_absolute_difference_as_percent_of_the_mean_size": 11.4, "mean_absolute_difference_in_changes_between_members_as_percent_of_their_mean_size": 9.1}}}]}